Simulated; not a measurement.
{"formula": "CaMg2Ni2", "space_group": "I4/mmm", "property": "plasma frequency and Fermi velocity", "method": {"name": "r²SCAN", "program": "The DFT code and BoltzTraP2 26.3.1", "known_error": "In our tests on 28 metals, its plasma frequencies missed the measured ones by 13% in the median and were mostly too high, most of all in the magnets Fe and FeSn, at 1.7 and 2.6 times the measured."}, "notes": ["BoltzTraP2 interpolated the bands from 1237 irreducible k-points. The sums over the Fermi surface are at 300 K, without spin–orbit coupling. The plasma frequency is Drude's, unscreened. All electrons are taken to have one mean free path λ, which isn't calculated. Correlations that make electrons heavier are left out."], "structure": {"cell": {"a": 4.152, "c": 10.962}, "sites": [["Ca", "2a", 0, 0, 0], ["Mg", "4d", 0, 0.5, 0.25], ["Ni", "4e", 0, 0, 0.3979]], "relaxed_in": "r²SCAN", "starting_structure": "a calculated one from the Open Quantum Materials Database"}, "values": {"plasma_frequency_eV": 4.55, "rms_fermi_velocity_1e5_m_per_s": 5.55, "resistivity_times_mean_free_path_1e-16_ohm_m2": 14.0, "lowest_plasma_frequency_eV": 4.14, "highest_plasma_frequency_eV": 5.29, "resistivity_times_mean_free_path_along_best_axis_1e-16_ohm_m2": 9.74, "resistivity_times_mean_free_path_along_worst_axis_1e-16_ohm_m2": 17.9}, "ground_state": {"method": "r²SCAN", "program": "dft", "energy_above_hull_meV_per_atom": 109, "magnetic_order": "none"}, "notes_on_the_results": {"notes": ["The plasma frequency is 4.14 eV in the ab plane and 5.29 along c, with a root mean square of 4.55. On their own k-mesh, these sums have 0.49 states per eV and atom at the Fermi level.", "The resistivity times λ is 17.9 × 10⁻¹⁶ Ω m² in the ab plane and 9.74 along c, with a harmonic mean of 14.0."]}, "run_times": {"this_property": ["r²SCAN single point with band energies, 5 runs (5 atoms, 512 k-points): from 11 s (bands at 89 k-points) to 24 s (bands at 320 k-points) on 4 vCPUs (Intel Xeon), summing to 89 s.", "r²SCAN single point with band energies, 2 runs (5 atoms, 512 k-points): 8 s (bands at 525 k-points) and 11 s (bands at 1,237 k-points) on 16 vCPUs (Intel Xeon).", "BoltzTraP2, band interpolation and Boltzmann transport, 4 runs (5 atoms, 4 bands): from 8 s (187 irreducible k-points) to 16 s (1,237 irreducible k-points) on 4 vCPUs (Intel Xeon), summing to 42 s.", "Together these used 14 vCPU-minutes."]}}